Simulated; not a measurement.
{"formula": "C19H18OS", "space_group": "P-1", "property": "orbital make-up of the electronic states", "method": {"name": "r²SCAN+rVV10, with Löwdin's projections of the states", "program": "our DFT code", "known_error": "In our tests on 61 crystals, our DFT code and VASP agreed within 0.05 eV on a centre and 1 point on a share nine times in ten, but another choice of orbitals often changes a share by 10 to 60% of itself, and typically moves a centre by 0.1 eV, or by 0.3 for an early metal's d and 0.7 for a metal's p."}, "notes": ["Our DFT code projects the states on free atoms' orbitals, made orthogonal by Löwdin's method, and our own script averages over energy, so counts and shares are approximate.", "A shell's centre is the mean energy of the middle 80% of its filled states, over all its element's atoms, and its marks are the means around their 10% and 90% points. Its count includes its share of the bonds, so a formally empty shell has one too.", "Energies are from the valence-band top, and states are counted down to −12 eV. A shell may have gaps between its marks, so its centre is a mean and needn't be a level. Weight in a distant band can pull a mark far out, and the centre too.", "The shares of the highest filled and the lowest empty state are means over any states that are degenerate with them. Those within 0.3 eV can differ, since a flatter band nearby can outweigh that state.", "The rest of the states lies in shells that aren't named, such as most elements' outer s, or in no orbital, as between the atoms.", "The remaining notes are on the crystal's structure and ground state.", "In a crystal of molecules, the gap in r²SCAN+rVV10 was typically 35 to 45% narrower than by G₀W₀ in our tests."], "caution": "Some of these results are doubtful; see the notes after them.", "structure": {"cell": {"a": 5.493, "b": 10.176, "c": 13.783, "alpha": 109.77, "beta": 96.11, "gamma": 91.31}, "sites": [["C", "2i", 0.009, 0.1058, 0.4056], ["C", "2i", 0.0703, 0.0022, 0.6843], ["C", "2i", 0.1603, 0.3949, 0.5655], ["C", "2i", 0.1926, 0.1869, 0.3813], ["C", "2i", 0.2154, 0.1223, 0.2774], ["C", "2i", 0.2289, 0.2431, 0.7915], ["C", "2i", 0.2286, 0.7323, 0.0077], ["C", "2i", 0.2478, 0.1192, 0.7087], ["C", "2i", 0.2475, 0.5234, 0.2325], ["C", "2i", 0.2691, 0.1172, 0.1007], ["C", "2i", 0.2806, 0.7347, 0.8286], ["C", "2i", 0.3588, 0.1559, 0.2062], ["C", "2i", 0.371, 0.7714, 0.9335], ["C", "2i", 0.3934, 0.3571, 0.8107], ["C", "2i", 0.4021, 0.1529, 0.0324], ["C", "2i", 0.3959, 0.774, 0.3311], ["C", "2i", 0.4119, 0.7704, 0.7596], ["C", "2i", 0.4402, 0.1118, 0.6481], ["C", "2i", 0.4178, 0.6484, 0.2504], ["H", "2i", -0.0264, 0.4054, 0.5342], ["H", "2i", 0.0551, 0.8762, 0.5201], ["H", "2i", 0.0324, 0.7195, 0.981], ["H", "2i", 0.0806, 0.2504, 0.8386], ["H", "2i", 0.0561, 0.5491, 0.2242], ["H", "2i", 0.0921, 0.06, 0.0736], ["H", "2i", 0.1013, 0.68, 0.8007], ["H", "2i", 0.1616, 0.3224, 0.6082], ["H", "2i", 0.2394, 0.4965, 0.6182], ["H", "2i", 0.2843, 0.6336, 0.016], ["H", "2i", 0.2598, 0.8113, 0.0853], ["H", "2i", 0.2724, 0.4859, 0.2985], ["H", "2i", 0.2482, 0.7812, 0.3786], ["H", "2i", 0.2801, 0.437, 0.1633], ["H", "2i", 0.3307, 0.1199, 0.9507], ["H", "2i", 0.3322, 0.7456, 0.6796], ["H", "2i", 0.3733, 0.4536, 0.8737], ["H", "2i", 0.4624, 0.0149, 0.586], ["O", "2i", 0.0548, 0.0067, 0.2378], ["S", "2i", 0.3558, 0.3399, 0.4637]], "relaxed_in": "r²SCAN+rVV10", "starting_structure": "a measured one from the Crystallography Open Database"}, "values": {"filled_shells": {"C 2p": {"electrons_per_atom": 2.8, "centre_eV": -5.47, "lower_mark_eV": -9.7, "upper_mark_eV": -1.9}, "H 1s": {"electrons_per_atom": 0.7, "centre_eV": -6.15, "lower_mark_eV": -10.1, "upper_mark_eV": -3.8}, "O 2p": {"electrons_per_atom": 4.0, "centre_eV": -6.16, "lower_mark_eV": -9.7, "upper_mark_eV": -3.2}, "S 3p": {"electrons_per_atom": 3.9, "centre_eV": -3.47, "lower_mark_eV": -6.9, "upper_mark_eV": -0.6}}, "shares_within_0.3_eV_of_the_valence_band_top_percent": {"C 2p": 75, "S 3p": 21, "H 1s": 3, "O 2p": 1, "the rest": 1}, "shares_within_0.3_eV_of_the_conduction_band_bottom_percent": {"C 2p": 85, "O 2p": 7, "H 1s": 3, "S 3p": 1, "the rest": 4}, "shares_of_the_highest_filled_state_percent": {"C 2p": 73, "S 3p": 22, "H 1s": 3, "O 2p": 1, "the rest": 1}, "shares_of_the_lowest_empty_state_percent": {"C 2p": 84, "O 2p": 7, "H 1s": 3, "S 3p": 1, "the rest": 5}}, "ground_state": {"method": "r²SCAN+rVV10", "program": "our DFT code", "energy_above_hull_meV_per_atom": 150, "magnetic_order": "none"}, "notes_on_the_results": {"notes": ["What a shell has below the lowest energy that is counted, as in the 2s bands of N, O and F, is left out, so its count can be short. That limit may run through a band here, so the marks and centres of H 1s may depend on it.", "The remaining notes are on the crystal's structure and ground state.", "Its volume ends 8% smaller than in the measured structure from which it began. The calculation leaves out thermal and zero-point expansion."]}, "run_times": {"this_property": ["Our DFT code, r²SCAN+rVV10 single point with density of states (78 atoms, 45 k-points, 300-point k-mesh for the density of states): 3.3 min on 16 vCPUs (AMD EPYC)."]}}